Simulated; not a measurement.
{"formula": "MnFe3Ga2", "space_group": "C2/c", "property": "electric field gradients and quadrupole couplings", "method": {"name": "r²SCAN", "program": "dft", "known_error": "In our tests on 74 crystals, none a known magnet or with a U, 83 quadrupole couplings lay typically 10% from the measured ones, but small ones can be far off, and in four salts with nearly degenerate d orbitals Fe's Mössbauer splittings were mostly 1.6 to 3 times too large."}, "notes": ["The gradients are for atoms at rest. Vzz is the tensor's principal value of largest size. A coupling is the size of eQVzz/h, for the isotope's tabulated quadrupole moment Q (Stone, IAEA, INDC(NDS)-0833, 2021). A site's number counts its element's sites in the structure's order.", "At Mn, Fe1, Fe2 and Fe3, a coarser mesh of k-points may change the gradient by up to a quarter, or by 0.04 × 10²¹ V/m² where it is small.", "The gradients are those of the magnetic state, whose order, uneven filling of the orbitals or slight distortion can give a site a gradient or an asymmetry that the structure's symmetry forbids. Where it makes a site's atoms differ, the largest is given. An NQR line leaves out the hyperfine field of that order, which would split it.", "The remaining notes are on the crystal's structure and ground state.", "r²SCAN puts the magnetic metals Cr, Fe and Co too low in energy beside many of their compounds, so one that has been made can seem unstable, most of all where that element is among its competing phases.", "r²SCAN can give a metal moments that are too large, or that the real one lacks, and can choose the wrong order."], "caution": "Some of these results are doubtful; see the notes after them.", "structure": {"cell": {"a": 10.33, "b": 8.205, "c": 8.781, "beta": 125.88}, "sites": [["Mn", "8f", 0.2035, 0.1272, 0.0822], ["Fe", "8f", 0.038, 0.3799, 0.9096], ["Fe", "8f", 0.0505, 0.1306, 0.4139], ["Fe", "8f", 0.2001, 0.3781, 0.5753], ["Ga", "8f", 0.1202, 0.1202, 0.7419], ["Ga", "8f", 0.1258, 0.3704, 0.248]], "relaxed_in": "r²SCAN", "starting_structure": "a calculated one from the Alexandria database"}, "values": {"sites": {"Mn": {"Vzz_1e21_V_per_m2": -0.81, "asymmetry": 0.57, "isotope": "55Mn", "quadrupole_coupling_size_MHz": 6.49, "highest_NQR_line_MHz": 1.85}, "Fe1": {"Vzz_1e21_V_per_m2": -1.7, "asymmetry": 0.49}, "Fe2": {"Vzz_1e21_V_per_m2": 1.46, "asymmetry": 0.92}, "Fe3": {"Vzz_1e21_V_per_m2": -1.51, "asymmetry": 0.67}, "Ga1": {"Vzz_1e21_V_per_m2": 5.71, "asymmetry": 0.11, "Vzz_axis": "along a (towards a neighbouring Ga)", "isotope": "69Ga", "quadrupole_coupling_size_MHz": 23.6, "highest_NQR_line_MHz": 11.8}, "Ga2": {"Vzz_1e21_V_per_m2": 6.44, "asymmetry": 0.14, "Vzz_axis": "along a (towards a neighbouring Ga)", "isotope": "69Ga", "quadrupole_coupling_size_MHz": 26.6, "highest_NQR_line_MHz": 13.4}}}, "ground_state": {"method": "r²SCAN", "program": "dft", "energy_above_hull_meV_per_atom": 76, "magnetic_order": "ferromagnetic"}, "notes_on_the_results": {"notes": ["By Löwdin's projections, Ga1's p orbital along the axis of Vzz holds 0.78 electrons, and the two across it 0.98 each on average; Ga2's p orbital along the axis of Vzz holds 0.78 electrons, and the two across it 0.99 each on average. These counts move charge from anions to cations, so they compare only between sites with like neighbours, and to about 0.03 electron. In our tests such counts followed large changes of a gradient, but not always those of about 10%.", "Where the asymmetry is near 1, Vzz's sign and axis say little."]}, "run_times": {"this_property": ["r²SCAN single point with electric field gradients, 2 runs (24 atoms, spin-polarised): 99 s (288 k-points) and 4.5 min (640 k-points) on 16 vCPUs (AMD EPYC).", "r²SCAN single point (24 atoms, 288 k-points, spin-polarised): 2.4 min on 16 vCPUs (AMD EPYC).", "Together these used 2.3 vCPU-hours."]}}